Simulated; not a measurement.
{"title": "A matched pair for the selective deposition of HfO₂: Hf(NMe₂)₄, with IMe as the inhibitor, on W(110) and on HfO₂", "precursor": "Hf(NMe₂)₄ [tetrakis(dimethylamido)hafnium]", "inhibitor": "IMe [1,3-dimethylimidazol-2-ylidene]", "co-reactant": "H₂O [water]", "series": ["Selective deposition: Hf(NMe₂)₄ [tetrakis(dimethylamido)hafnium], after each inhibitor, on two surfaces. The first is bare W(110), and the second is amorphous HfO₂ with 6.7 OH per nm²"], "method": "Plane-wave PAW DFT, on periodic slabs. Learned potentials quenched any glass and proposed the poses and paths, and r²SCAN+rVV10 refined the lowest, so it gives the structures, bond lengths and charges. The other functionals' energies are single points on those structures, with hybrids only where the slab has a gap. A lower pose or path may exist, and only a few sorts of first reaction were searched. On a layer those were up to three sorts at what is left of the surface, and one attack on the inhibitor.", "known_errors": "Such calculations failed our test of whether they predict a measured selectivity. A kinetic rule, which we fixed beforehand, turned their energies into a call of growth on one surface, on the other, or with no selectivity. It was right for 22 of 50 published cases (44%), where always saying “no selectivity” is right for 25. Of the 25 selective cases it got 6 and had 3 backwards, and it called 9 of the other 25 selective. Where all the functionals agreed it was right for 19 of 38. On 24 further cases it got 11, as does that same guess. This tests the slabs, the energies and that rule together, and says nothing of any one energy's accuracy. The simpler comparisons of rates that are given here weren't tested themselves, and neither they nor the methods' agreement should be read as a forecast of whether or where a film grows. Each surface is one small, ideal patch, which is taken to stay as it is. A rate is that of the most reactive site that was found, however scarce, so a face with few such sites can seem as reactive as one with many. Steps, grain boundaries, dirt, later reactions, the precursor's decomposition in the gas and the growth of nuclei are left out, so a ratio of first steps' rates isn't a film's selectivity. This method's transition states missed our check against measurements: r²SCAN+rVV10 put 18 of 19, mostly of small molecules on silicon and metals, lower against the gas than experiments do, and was off by 0.38 eV on average (76% of their mean size, or 3.7 decades in a rate at 250 °C), and rev-vdW-DF2 by 0.30 eV (59%). A second check judged r²SCAN+rVV10's mean errors by pass marks that we fixed beforehand. Its measurements are mostly of small molecules, and its desorptions mostly of weakly bound ones, near 200 K. The 55 free-energy barriers to desorption from metals were 22% off, mostly too high, which passes, but is no better than guessing one value for all (rev-vdW-DF2 was 30% off, mostly too low, and misses). Without Au and Ag r²SCAN+rVV10's error is 32%, which would miss. The 31 on bare oxides and graphite were 18% off, which passes (rev-vdW-DF2 was 29% off, and misses). The 20 prefactors of desorption were 1.5 decades off, mostly too high, which only just passes, but is no better than guessing one value for all. The 16 free-energy barriers to a first reaction on metals were 26% off, mostly too low, which misses (rev-vdW-DF2 was 26% off, mostly too low, and misses). The 14 free-energy barriers to a layer's decomposition on metals were 51% off, mostly too high, which misses, and is no better than guessing one value for all (rev-vdW-DF2 was 50% off, and misses). The worst was four times too high, in a perfect layer that left its fragments no free site, and 3 more layers gave no value. The 10 chances that a precursor reacts at a collision were 4.2 decades off, too high in 8, which misses, and is no better than guessing one value for all (rev-vdW-DF2 was 4.0 decades off, too high in 8, and misses). About half of those references are our estimates from the dose that saturates a face, whereas the calculation is for its best site. The 12 chances that H₂ or CH₄ reacts at a collision with a metal were 1.6 decades off, too high in 12, which passes (rev-vdW-DF2 was 1.0 decades off, too high in 10, and passes). The 43 full layers' densities were 27% off, which misses. On metals the outcome was right for 42 of 43 molecules that react on heating, and 18 of 27 that leave whole, which misses. Another 5 of its slowest cases hadn't ended. No rate was checked for a precursor of Mo, Ru or Hf, on a native oxide, or for any precursor on a layer.", "definitions": "Energies are electronic ones, in eV, with no zero-point term. A binding energy, a top and a reaction energy count from the surface and the molecule apart, and are negative where they lie lower. A reaction's top is its highest saddle, or what stands in for one, and its products may lie higher still. Its barrier is that top above the whole molecule's bound state, as it's given. No barrier was searched between that state and the gas or a path's start, so the desorption barrier is taken as the binding's size. A reaction's values are those of the site where its path was followed, and its product may lie lower at another. A table of the fastest reaction's rates takes each method's own fastest at each temperature. But on a layer each reaction's way in from the gas was followed too, and gives the top where it's the harder step. A layer's loss counts from the intact layer, with any co-reactant apart. It's that of one of the better-held molecules, so a weaker one may go sooner, and the last ones later. A method that has no value for it is given r²SCAN+rVV10's in the fates. Those and the uptakes are a freshly dosed layer's, before any co-reactant. A star marks what is bound to the surface, and ·H a molecule or ligand that has taken up a hydrogen.", "rates": {"about": "Rates are by transition-state theory, from each named method's energies on r²SCAN+rVV10's structures, with a value for each temperature. The spread is the range of the methods' logarithms. rev-vdW-DF2 and optB88-vdW are close kin, so their agreement shows little. Gases are ideal, with their translation, rigid rotation, symmetry number and spin. Calculated vibrations are r²SCAN+rVV10's harmonic ones, of the whole molecule and of the surface's light atoms that it engages. A small imaginary one counts as real, and any under 50 cm⁻¹ is raised to that. Estimated vibrations come from a rule of ours, which turns a gas's rigid motions into soft vibrations and is fitted to calculated ones, so their prefactors are only typical ones. On 919 calculated states, most of them outside that fit, it misses the free energy's thermal part by 12% on average (about 13-fold in a rate at 280 °C), and by far more with bulky ligands, so it's shifted to match a like calculated state where there is one. For a bulky precursor that is bonded or reacting on an insulator's layer, that shift instead comes from fits of ours to how tightly its structure is held, made on about 4,000 calculated states. With each face left out in turn, they miss those states' thermal part by 5% on average (about threefold in a rate at 250 °C). They're less sure in the most crowded states, and at a top that is no saddle. On a conductor's layer the same fits are used, and are less sure, since they were made on insulators. They're corrected there by half of their mean miss on the clean face, for that precursor or else for others. Every site is taken to cover 0.2 nm², to match the calculated one, to ignore its neighbours and to trap each molecule that strikes it while it's empty. Desorption follows from that by detailed balance. “At once” marks a constant over kT/h, about 10¹³ s⁻¹, where this theory fails and no spread is given. A reaction's rate is how fast an unreacted site is converted for good, if that were its only reaction. A product can fall back until its by-product leaves, or until a further step uses it up, which is assumed to take a second. Only the time that a site spends unreacted is counted, so a rate can exceed that step's. A layer's group that leaves as a molecule counts as lost only once it's in the gas. An H atom that splits off an arriving molecule on a metal is assumed not to return. The rate includes the wait for a molecule, so it can't exceed the collisions, and methods that all reach that limit may still differ on the barrier. Tunnelling, other conformers and a weakly bound molecule's free gliding are left out, so the spread isn't the whole error. These are single steps on an ideal face, and not rates of growth.", "celsius": [150, 250, 350], "pressures_Pa": {"precursor": 10, "inhibitor": 100, "co-reactant": 100}}, "surfaces": {"W(110)": {"is": "bare W(110)", "work_function_eV": {"r²SCAN+rVV10": 4.99}}, "HfO₂": {"is": "amorphous HfO₂ with 6.7 OH per nm²", "note": "This is one patch of 1.2 nm² of one glass, whose sites differ from each other and from other patches'.", "slab's_band_edges_from_the_vacuum_eV": {"r²SCAN+rVV10": {"highest_filled": -5.69, "lowest_empty": -1.4}, "HSE06-D3(BJ)": {"highest_filled": -6.39, "lowest_empty": -1.07}}}}, "precursor_on_the_clean_surfaces": {"W(110)": {"cell": "1.13 nm², 64 atoms before the gas, 3×3 k-points and 510 eV", "whole_molecule": {"held_by": "3 bonds between its Hf and the face's W and 3 bonds between its N and the face's W", "shortest_distances_Å": {"its Hf to the face's W": 2.97, "its N to the face's W": 2.3}, "its_most_stretched_bond": "Hf–N, by 7%", "bader_charge_of_the_bound_molecule_e": -0.37, "binding_energy_eV": {"r²SCAN+rVV10": -4.02, "rev-vdW-DF2": -3.41, "optB88-vdW": -3.36, "spread": "0.66 eV (16%)"}, "vibrations": "calculated", "desorption": {"log10_rate_constant_per_second": {"r²SCAN+rVV10": [-23.7, -14.6, -8.5], "rev-vdW-DF2": [-16.6, -8.8, -3.6], "optB88-vdW": [-15.9, -8.3, -3.2], "spread": [7.8, 6.3, 5.3]}}}, "fastest_reaction_by_r²SCAN+rVV10_at_250_C": {"equation": "Hf(NMe₂)₄ → C₈H₂₃HfN₄* + H*, by C–H scission", "sort": "scission of one of its C–H bonds", "lengths_at_its_top_Å": {"C–H, parting": 1.48}, "bader_charge_of_the_gas's_atoms_at_its_end_e": -1.24, "barrier_eV": {"r²SCAN+rVV10": 0.4, "rev-vdW-DF2": 0.37, "optB88-vdW": 0.44, "spread": "0.07 eV (18%)"}, "reaction_energy_eV": {"r²SCAN+rVV10": -4.89, "rev-vdW-DF2": -4.13, "optB88-vdW": -3.96, "spread": "0.93 eV (19%)"}, "vibrations": "calculated"}, "log10_rate_of_the_fastest_reaction_per_site_per_second": {"r²SCAN+rVV10": [4.1, 4.1, 4.0], "rev-vdW-DF2": [4.1, 4.1, 4.0], "optB88-vdW": [4.1, 4.1, 4.0], "spread": [0.0, 0.0, 0.0]}, "other_reactions": [{"equation": "Hf(NMe₂)₄ → Hf(NMe₂)₃* + NMe₂*", "doubts": ["Some of these results are doubtful; see the notes after them."], "r²SCAN+rVV10": {"reaction_energy_eV": -4.24}, "notes_on_the_results": {"doubts": ["At 250 °C its product mostly falls back.", "One of its bonds parts where no saddle was located, so its saddle is that of another stage."]}}]}, "HfO₂": {"cell": "1.19 nm², 105 atoms before the gas, 1×1 k-points and 540 eV", "doubts": ["Some of these results are doubtful; see the notes after them."], "whole_molecule": {"held_by": "1 bond between its Hf and the face's O, 1 bond between its N and the face's Hf and 1 hydrogen bond between its N and the face's H", "shortest_distances_Å": {"its Hf to the face's O": 2.13, "its N to the face's Hf": 2.33, "its N to the face's H": 1.88}, "its_most_stretched_bond": "Hf–N, by 11%", "bader_charge_of_the_bound_molecule_e": 0.07, "binding_energy_eV": {"r²SCAN+rVV10": -2.19, "rev-vdW-DF2": -1.83, "optB88-vdW": -2.14, "HSE06-D3(BJ)": -2.18, "ωB97M-V": -2.24, "spread": "0.41 eV (19%)"}, "vibrations": "calculated", "desorption": {"log10_rate_constant_per_second": {"r²SCAN+rVV10": [-2.5, 2.2, 5.5], "rev-vdW-DF2": [1.7, 5.7, 8.3], "optB88-vdW": [-1.9, 2.7, 5.9], "HSE06-D3(BJ)": [-2.4, 2.3, 5.5], "ωB97M-V": [-3.2, 1.7, 5.0], "spread": [4.9, 4.0, 3.3]}}}, "fastest_reaction_by_r²SCAN+rVV10_at_250_C": {"equation": "O–H* + Hf(NMe₂)₄ → O–Hf(NMe₂)₃* + HNMe₂", "doubts": ["Some of these results are doubtful; see the notes after them."], "sort": "exchange of its NMe₂ with the face's O–H", "lengths_at_its_top_Å": {"O–H, parting": 1.1, "H–N, forming": 1.5, "Hf–O, forming": 2.56}, "barrier_eV": {"r²SCAN+rVV10": 0.13, "rev-vdW-DF2": 0.16, "optB88-vdW": 0.12, "HSE06-D3(BJ)": 0.13, "ωB97M-V": 0.11, "spread": "0.05 eV (38%)"}, "desorption_barrier_of_the_by_product_eV": {"r²SCAN+rVV10": 1.08, "rev-vdW-DF2": 0.94, "optB88-vdW": 1.08, "HSE06-D3(BJ)": 0.92, "ωB97M-V": 1.17, "spread": "0.25 eV (23%)"}, "vibrations": "calculated and estimated", "notes_on_the_results": {"doubts": ["Another proposed path, which might be lower, came to nothing in DFT."]}}, "log10_rate_of_the_fastest_reaction_per_site_per_second": {"r²SCAN+rVV10": [4.1, 4.1, 4.0], "rev-vdW-DF2": [4.1, 4.1, 3.9], "optB88-vdW": [4.1, 4.1, 4.0], "HSE06-D3(BJ)": [4.1, 4.1, 4.0], "ωB97M-V": [4.1, 4.1, 4.0], "spread": [0.0, 0.0, 0.1]}, "other_reactions": [{"equation": "Hf(NMe₂)₄ → HfC₈H₂₄N₄(H)*, with what it took from the face in brackets", "no_result": "DFT followed it, but its top, its product or its rate was unsound, so its values are left out. As calculated it wasn't clearly faster than those that are given, though it might be."}, {"equation": "Hf(NMe₂)₄ → Hf(NMe₂)₃* + NMe₂*", "no_result": "DFT followed it, but its top, its product or its rate was unsound, so its values are left out. As calculated it wasn't clearly faster than those that are given, though it might be."}], "notes_on_the_results": {"doubts": ["The face has rearranged under the bound molecule, in that 1 of its Hf–O bonds parted. The binding includes that, and no barrier to it was searched for."]}}}, "inhibitor_on_the_clean_surfaces": {"W(110)": {"cell": "1.13 nm², 64 atoms before the gas, 3×3 k-points and 510 eV", "whole_molecule": {"held_by": "7 bonds between its C and the face's W and 2 bonds between its N and the face's W", "shortest_distances_Å": {"its C to the face's W": 2.11, "its N to the face's W": 2.1}, "its_most_stretched_bond": "C–C, by 8%", "bader_charge_of_the_bound_molecule_e": -1.21, "binding_energy_eV": {"r²SCAN+rVV10": -4.1, "rev-vdW-DF2": -3.63, "optB88-vdW": -3.43, "spread": "0.67 eV (16%)"}, "vibrations": "calculated", "desorption": {"log10_prefactor_per_second_at_250_C": 19.4, "log10_rate_constant_per_second": {"r²SCAN+rVV10": [-29.2, -19.9, -13.6], "rev-vdW-DF2": [-23.5, -15.3, -9.8], "optB88-vdW": [-21.2, -13.4, -8.2], "spread": [8.0, 6.5, 5.4]}}}, "fastest_reaction_by_r²SCAN+rVV10_at_250_C": {"equation": "IMe → C₅H₇N₂* + H*, by C–H scission", "doubts": ["Some of these results are doubtful; see the notes after them."], "sort": "scission of one of its C–H bonds", "lengths_at_its_top_Å": {"C–H, parting": 1.48}, "bader_charge_of_the_gas's_atoms_at_its_end_e": -2.01, "barrier_eV": {"r²SCAN+rVV10": 1.07, "rev-vdW-DF2": 1.02, "optB88-vdW": 1.1, "spread": "0.08 eV (7%)"}, "top_eV": {"r²SCAN+rVV10": -3.04, "rev-vdW-DF2": -2.61, "optB88-vdW": -2.34, "spread": "0.70 eV (23%)"}, "reaction_energy_eV": {"r²SCAN+rVV10": -4.5, "rev-vdW-DF2": -3.88, "optB88-vdW": -3.58, "spread": "0.92 eV (20%)"}, "vibrations": "calculated", "log10_prefactor_per_second_at_250_C": 12.6, "notes_on_the_results": {"doubts": ["Its reaction energy is that of a lower form of the product, to which no way was calculated."]}}, "log10_rate_of_the_fastest_reaction_per_site_per_second": {"r²SCAN+rVV10": [1.8, 3.9, 5.0], "rev-vdW-DF2": [2.4, 4.3, 5.2], "optB88-vdW": [1.5, 3.6, 4.9], "spread": [0.9, 0.7, 0.3]}}, "HfO₂": {"cell": "1.19 nm², 105 atoms before the gas, 1×1 k-points and 540 eV", "whole_molecule": {"held_by": "1 bond between its C and the face's Hf", "shortest_distances_Å": {"its C to the face's Hf": 2.48}, "bader_charge_of_the_bound_molecule_e": 0.09, "binding_energy_eV": {"r²SCAN+rVV10": -1.7, "rev-vdW-DF2": -1.5, "optB88-vdW": -1.74, "HSE06-D3(BJ)": -1.81, "ωB97M-V": -1.78, "spread": "0.31 eV (18%)"}, "vibrations": "calculated", "desorption": {"log10_prefactor_per_second_at_250_C": 17.8, "log10_rate_constant_per_second": {"r²SCAN+rVV10": [-0.9, 2.7, 5.1], "rev-vdW-DF2": [1.5, 4.6, 6.7], "optB88-vdW": [-1.3, 2.4, 4.8], "HSE06-D3(BJ)": [-2.2, 1.6, 4.2], "ωB97M-V": [-1.9, 1.9, 4.5], "spread": [3.7, 3.0, 2.5]}}}, "fastest_reaction_by_r²SCAN+rVV10_at_250_C": {"equation": "O–H* + IMe → O* and (IMe·H)* (one of its paths)", "doubts": ["Some of these results are doubtful; see the notes after them."], "sort": "protonation of its carbene by the face's O–H", "lengths_at_its_top_Å": {"O–H, parting": 1.13, "H–C, forming": 1.52}, "bader_charge_of_the_gas's_atoms_at_its_end_e": 0.69, "barrier_eV": {"r²SCAN+rVV10": 0.4, "rev-vdW-DF2": 0.29, "optB88-vdW": 0.32, "HSE06-D3(BJ)": 0.38, "ωB97M-V": 0.58, "spread": "0.29 eV (72%)"}, "top_eV": {"r²SCAN+rVV10": -1.3, "rev-vdW-DF2": -1.21, "optB88-vdW": -1.42, "HSE06-D3(BJ)": -1.43, "ωB97M-V": -1.2, "spread": "0.23 eV (18%)"}, "reaction_energy_eV": {"r²SCAN+rVV10": -1.86, "rev-vdW-DF2": -1.78, "optB88-vdW": -2.04, "HSE06-D3(BJ)": -1.9, "ωB97M-V": -1.8, "spread": "0.26 eV (14%)"}, "vibrations": "calculated", "log10_prefactor_per_second_at_250_C": 13.1, "notes_on_the_results": {"doubts": ["By r²SCAN+rVV10 at 250 °C its product mostly falls back, so its rate rests on the assumed further step, and would be higher if that is quicker."]}}, "log10_rate_of_the_fastest_reaction_per_site_per_second": {"r²SCAN+rVV10": [2.1, 1.8, 1.4], "rev-vdW-DF2": [3.6, 2.9, 1.2], "optB88-vdW": [3.9, 3.3, 2.7], "HSE06-D3(BJ)": [1.3, 1.1, 1.0], "ωB97M-V": [0.6, 0.5, 0.5], "spread": [3.3, 2.8, 2.2]}, "other_reactions": [{"equation": "O–H* + IMe → O* and (IMe·H)* (one of its paths)", "doubts": ["Some of these results are doubtful; see the notes after them."], "r²SCAN+rVV10": {"reaction_energy_eV": -1.51}, "notes_on_the_results": {"doubts": ["No barrier was found.", "At 250 °C its product mostly falls back.", "Its reaction energy is that of a lower form of the product, to which no way was calculated."]}}]}}, "inhibitor_layers": {"W(110)": {"form": "a layer of C₅H₇N₂ from IMe, held by C–W bonds (IMe → C₅H₇N₂* + ½ H₂)", "molecules_in_the_cell": 5, "molecules_per_nm2": 3.4, "height_Å": 5.3, "bonds_to_the_face": {"C–W": {"for_each_molecule": 2.8, "mean_Å": 2.29}}, "share_of_the_face_hidden_from_above": 0.92, "widest_opening_from_above_Å": 1.5, "widest_opening_with_one_missing_Å": 4.3, "energy_of_adding_the_first_eV": {"r²SCAN+rVV10": -3.41, "rev-vdW-DF2": -3.02, "optB88-vdW": -2.8, "spread": "0.61 eV (18%)"}, "loss_by_H₂O": {"equation": "C₅H₇N₂* + H₂O → IMe + OH*", "doubts": ["Some of these results are doubtful; see the notes after them."], "top_eV": {"rev-vdW-DF2": 0.23, "optB88-vdW": 0.17}, "note": "In r²SCAN+rVV10 its top is crossed far faster than this, and the rate is set by the escape of what leaves.", "reaction_energy_with_the_by_product_adsorbed_eV": {"r²SCAN+rVV10": -0.61, "rev-vdW-DF2": -0.55, "optB88-vdW": -0.69, "spread": "0.14 eV (23%)"}, "reaction_energy_with_the_by_product_in_the_gas_eV": {"r²SCAN+rVV10": 1.13, "rev-vdW-DF2": 0.97, "optB88-vdW": 0.95, "spread": "0.18 eV (16%)"}, "the_same_with_the_product_settled_to_a_lower_form_which_the_rates_do_not_use_eV": {"r²SCAN+rVV10": 0.85, "rev-vdW-DF2": 0.71, "optB88-vdW": 0.73, "spread": "0.14 eV (16%)"}, "vibrations": "calculated", "notes_on_the_results": {"doubts": ["The layer is crowded, in that its weakest molecule gains 1.5 eV less than a lone one in r²SCAN+rVV10. Any one molecule's loss can relieve that, so a fast loss may only thin the layer."]}}}, "HfO₂": {"form": "a layer of C₅H₉N₂ from IMe, in place of some of the face's H (IMe + H* → C₅H₉N₂*)", "doubts": ["Some of these results are doubtful; see the notes after them."], "molecules_in_the_cell": 1, "molecules_per_nm2": 0.8, "height_Å": 2.0, "share_of_the_face_hidden_from_above": 0.33, "widest_opening_from_above_Å": 7.9, "face's_protons_left_in_the_cell": {"O–H": 7}, "energy_of_adding_the_first_eV": {"r²SCAN+rVV10": -1.89, "rev-vdW-DF2": -1.8, "optB88-vdW": -2.07, "HSE06-D3(BJ)": -1.92, "ωB97M-V": -1.84, "spread": "0.27 eV (14%)"}, "notes_on_the_results": {"doubts": ["The layer that we call full hides 33% of the face, not counting the face's own groups, and has an opening 7.9 Å wide. One more molecule can be added, and only our criterion on its energy stops the layer there."]}}}, "precursor_on_a_full_layer": {"W(110)": {"cell": "1.48 nm², with 154 atoms in the slab and its layer, 2×2 k-points and a cutoff of 510 eV", "not_searched": ["No attack on the inhibitor was searched, since none of the usual sorts suits it and this precursor."], "whole_molecule": {"held_by": "no bond or hydrogen bond, going by distances", "shortest_distances_Å": {"its H to an inhibitor's C": 2.51}, "height_of_its_Hf_above_the_undisturbed_layer's_highest_heavy_atom_Å": 3.0, "bader_charge_of_the_bound_molecule_e": -0.03, "binding_energy_eV": {"r²SCAN+rVV10": -0.75, "rev-vdW-DF2": -0.59, "optB88-vdW": -0.88, "spread": "0.29 eV (39%)"}, "vibrations": "estimated", "desorption": {"log10_prefactor_per_second_at_250_C": 19.1, "log10_rate_constant_per_second": {"r²SCAN+rVV10": [11.5, 13.0, "at once"], "rev-vdW-DF2": ["at once", "at once", "at once"], "optB88-vdW": [9.9, 11.7, 12.9]}}}, "fastest_reaction_by_r²SCAN+rVV10_at_250_C": {"equation": "Hf(NMe₂)₄ → C₈H₂₃HfN₄* + H*, by C–H scission", "doubts": ["Some of these results are doubtful; see the notes after them."], "sort": "scission of one of its C–H bonds", "lengths_at_its_top_Å": {"C–H, parting": 1.68}, "barrier_eV": {"r²SCAN+rVV10": 1.64, "rev-vdW-DF2": 1.68, "optB88-vdW": 1.66, "spread": "0.04 eV (2%)"}, "top_eV": {"r²SCAN+rVV10": 0.89, "rev-vdW-DF2": 1.1, "optB88-vdW": 0.78, "spread": "0.32 eV (36%)"}, "reaction_energy_eV": {"r²SCAN+rVV10": 0.17, "rev-vdW-DF2": 0.46, "optB88-vdW": 0.12, "spread": "0.34 eV (200%)"}, "vibrations": "estimated", "log10_prefactor_per_second_at_250_C": 10.2, "notes_on_the_results": {"doubts": ["By r²SCAN+rVV10 at 250 °C its H could return within a second, so its rate holds only if that H is carried off."]}}, "log10_rate_of_the_fastest_reaction_per_site_per_second": {"r²SCAN+rVV10": [-14.3, -12.6, -11.3], "rev-vdW-DF2": [-16.8, -14.6, -13.0], "optB88-vdW": [-13.0, -11.5, -10.5], "spread": [3.8, 3.1, 2.5]}, "other_reactions": [{"equation": "Hf(NMe₂)₄ → Hf(NMe₂)₃* + NMe₂*", "r²SCAN+rVV10": {"top_eV": 1.97, "reaction_energy_eV": 1.66}, "notes_on_the_results": {"doubts": ["At 250 °C its product mostly falls back."]}}]}, "HfO₂": {"note": "These take the layer as given, though r²SCAN+rVV10 doesn't show it to stay at 250 or 350 °C.", "cell": "1.19 nm², with 120 atoms in the slab and its layer, 1×1 k-points and a cutoff of 540 eV", "doubts": ["Some of these results are doubtful; see the notes after them."], "not_searched": ["No attack on the inhibitor was searched, since none of the usual sorts suits it and this precursor.", "The clean face's reaction Hf(NMe₂)₄ → Hf(NMe₂)₃* + NMe₂* wasn't searched here."], "whole_molecule": {"held_by": "bonding of its Hf to the face's O and bonding of its N to the face's Hf", "shortest_distances_Å": {"its Hf to the face's O": 2.14, "its N to the face's Hf": 2.26}, "height_of_its_Hf_above_the_undisturbed_layer's_highest_heavy_atom_Å": 1.1, "bader_charge_of_the_bound_molecule_e": 0.02, "binding_energy_eV": {"r²SCAN+rVV10": -2.17, "rev-vdW-DF2": -1.68, "optB88-vdW": -2.13, "HSE06-D3(BJ)": -2.13, "ωB97M-V": -2.4, "spread": "0.72 eV (33%)"}, "vibrations": "estimated", "desorption": {"log10_prefactor_per_second_at_250_C": 23.1, "log10_rate_constant_per_second": {"r²SCAN+rVV10": [-1.4, 3.3, 6.5], "rev-vdW-DF2": [4.4, 8.0, 10.4], "optB88-vdW": [-0.9, 3.7, 6.8], "HSE06-D3(BJ)": [-1.0, 3.6, 6.7], "ωB97M-V": [-4.2, 1.0, 4.5], "spread": [8.6, 7.0, 5.9]}}}, "fastest_reaction_by_r²SCAN+rVV10_at_250_C": {"equation": "O–H* + Hf(NMe₂)₄ → O–Hf(NMe₂)₃* + HNMe₂", "sort": "exchange of its NMe₂ with the face's O–H", "lengths_at_its_top_Å": {"O–H, parting": 1.16, "H–N, forming": 1.39, "Hf–O, forming": 2.7}, "barrier_eV": {"r²SCAN+rVV10": 0.12, "rev-vdW-DF2": 0.08, "optB88-vdW": 0.14, "HSE06-D3(BJ)": 0.15, "ωB97M-V": 0.27, "spread": "0.19 eV (158%)"}, "top_eV": {"r²SCAN+rVV10": -2.05, "rev-vdW-DF2": -1.6, "optB88-vdW": -1.99, "HSE06-D3(BJ)": -1.98, "ωB97M-V": -2.14, "spread": "0.54 eV (26%)"}, "reaction_energy_with_the_by_product_in_the_gas_eV": {"r²SCAN+rVV10": -2.26, "rev-vdW-DF2": -1.9, "optB88-vdW": -2.22, "HSE06-D3(BJ)": -2.32, "ωB97M-V": -2.42, "spread": "0.52 eV (23%)"}, "desorption_barrier_of_the_by_product_eV": {"r²SCAN+rVV10": 1.12, "rev-vdW-DF2": 0.98, "optB88-vdW": 1.12, "HSE06-D3(BJ)": 1.05, "ωB97M-V": 1.21, "spread": "0.23 eV (21%)"}, "vibrations": "estimated", "log10_prefactor_per_second_at_250_C": 12.9}, "log10_rate_of_the_fastest_reaction_per_site_per_second": {"r²SCAN+rVV10": [4.1, 4.1, 4.0], "rev-vdW-DF2": [4.1, 4.1, 4.0], "optB88-vdW": [4.1, 4.1, 4.0], "HSE06-D3(BJ)": [4.1, 4.1, 4.0], "ωB97M-V": [4.1, 4.1, 4.0], "spread": [0.0, 0.0, 0.0]}, "other_reactions": [{"equation": "Hf(NMe₂)₄ → HfC₈H₂₄N₄(H)*, with what it took from the face in brackets", "doubts": ["Some of these results are doubtful; see the notes after them."], "r²SCAN+rVV10": {"top_eV": -1.34, "reaction_energy_eV": -2.46}, "notes_on_the_results": {"doubts": ["At 250 °C its product mostly falls back.", "Other bonds changed too, or an inhibitor was pushed up, and the energies include that."]}}], "notes_on_the_results": {"doubts": ["The bound precursor comes within 2.8 Å of its periodic image, so its energy includes that contact."]}}}, "precursor_on_a_layer_with_one_molecule_missing": {"W(110)": {"cell": "1.48 nm², with 140 atoms in the slab and its layer, 2×2 k-points and a cutoff of 510 eV", "not_searched": ["No attack on the inhibitor was searched, since none of the usual sorts suits it and this precursor."], "whole_molecule": {"held_by": "no bond or hydrogen bond, going by distances", "shortest_distances_Å": {"its H to the face's W": 2.75}, "height_of_its_Hf_above_the_undisturbed_layer's_highest_heavy_atom_Å": 1.9, "bader_charge_of_the_bound_molecule_e": -0.06, "binding_energy_eV": {"r²SCAN+rVV10": -1.03, "rev-vdW-DF2": -0.85, "optB88-vdW": -1.18, "spread": "0.33 eV (32%)"}, "vibrations": "estimated", "desorption": {"log10_prefactor_per_second_at_250_C": 19.1, "log10_rate_constant_per_second": {"r²SCAN+rVV10": [8.1, 10.2, 11.6], "rev-vdW-DF2": [10.3, 12.0, 13.1], "optB88-vdW": [6.4, 8.8, 10.5], "spread": [3.9, 3.2, 2.6]}}}, "fastest_reaction_by_r²SCAN+rVV10_at_250_C": {"equation": "Hf(NMe₂)₄ → C₈H₂₃HfN₄* + H*, by C–H scission", "doubts": ["Some of these results are doubtful; see the notes after them."], "sort": "scission of one of its C–H bonds", "lengths_at_its_top_Å": {"C–H, parting": 1.5}, "barrier_eV": {"r²SCAN+rVV10": 0.68, "rev-vdW-DF2": 0.73, "optB88-vdW": 0.79, "spread": "0.11 eV (16%)"}, "top_eV": {"r²SCAN+rVV10": -0.35, "rev-vdW-DF2": -0.13, "optB88-vdW": -0.38, "spread": "0.25 eV (71%)"}, "reaction_energy_eV": {"r²SCAN+rVV10": -1.42, "rev-vdW-DF2": -1.01, "optB88-vdW": -1.21, "spread": "0.41 eV (29%)"}, "vibrations": "estimated", "log10_prefactor_per_second_at_250_C": 11.4, "notes_on_the_results": {"doubts": ["By r²SCAN+rVV10 at 250 °C its H could return within a second, so its rate holds only if that H is carried off."]}}, "log10_rate_of_the_fastest_reaction_per_site_per_second": {"r²SCAN+rVV10": [1.5, 0.5, -0.2], "rev-vdW-DF2": [-1.1, -1.7, -2.0], "optB88-vdW": [1.9, 0.8, 0.1], "spread": [3.0, 2.5, 2.1]}, "other_reactions": [{"equation": "Hf(NMe₂)₄ → Hf(NMe₂)₃* + NMe₂*", "r²SCAN+rVV10": {"top_eV": 0.88, "reaction_energy_eV": 0.59}, "notes_on_the_results": {"doubts": ["At 250 °C its product mostly falls back."]}}]}, "HfO₂": "The cell holds one molecule, so this is the clean surface."}, "comparison": {"about": "These are calculated steps on ideal slabs, and no forecast of whether or where a film grows, even where the methods agree. A rule that we built on such steps called 22 of 50 published cases of selective deposition rightly (44%), where always saying “no selectivity” gets 25. What follows comes from the same states as the rates above. The precursor's uptake is how often an empty site gains it for at least a second. Where the bound molecule stays that long, every collision is assumed to count, less any that a calculated saddle before that state turns back. Otherwise it's the collisions times the chance of its likeliest reaction that leaves its central atom there. It has a range where a product can fall back or carry that atom off, or where the whole molecule, if it ignored its neighbours, would fill most sites but leaves within a second, as the further step that uses that state up takes a second or no time. Where r²SCAN+rVV10 has a by-product leave within that second, its calculated exit is the further step, and gives no range. By our own criterion the inhibitor stays where a lone molecule takes the layer's form within 100 s at 100 Pa, and then can't return to the gas within a second. A form that loses an H to a metal, or an acidic one to a bare metallic nitride's N or a metal's adsorbed O (whose hop to the metal is assumed), stays instead unless it's over 0.2 eV uphill in free energy, with that H adsorbed or gone as H₂ at 0.1 Pa, and always where we lack the H's energy. The layer is then taken to be complete, unless heat removes one of its molecules, or takes one over the top of a scission on a metal (other than a β hydrogen's), within a second, which may only thin it, and the precursor then has no rate. Nor has it where a form that wouldn't last crosses such a top, or loses one of two fragments other than H, sooner than it returns to the gas. Otherwise, where no form stays the surface is taken to be clean, though a few molecules may still break there, and where only another form does, whose layer wasn't calculated, the precursor has no rate. A layer is full by our own cut-off on what a further molecule gains, and a missing molecule's site is as it was before the inhibitor came. Further bonds, cross-links and reactions of a molecule's leftover ligands are left out, and only a few sorts of loss were searched. A form that has given off a by-product is assumed not to return, though on a hydroxylated oxide it might, by taking a neighbouring OH's proton.", "the_inhibitor's_fate": {"W(110)": {"note": "These leave out its decomposition, which has no calculated rate.", "r²SCAN+rVV10": ["stays unless it decomposes", "stays unless it decomposes", "stays unless it decomposes"], "rev-vdW-DF2": ["stays unless it decomposes", "stays unless it decomposes", "stays unless it decomposes"], "optB88-vdW": ["stays unless it decomposes", "stays unless it decomposes", "stays unless it decomposes"]}, "HfO₂": {"note": "These leave out its decomposition, which has no calculated rate.", "r²SCAN+rVV10": ["stays", "doesn't stay", "doesn't stay"], "rev-vdW-DF2": ["stays", "doesn't stay", "doesn't stay"], "optB88-vdW": ["stays", "stays", "doesn't stay"], "HSE06-D3(BJ)": ["stays", "doesn't stay", "doesn't stay"], "ωB97M-V": ["stays", "doesn't stay", "doesn't stay"]}}, "log10_of_the_precursor's_uptake_on_W(110)_over_that_on_HfO₂": {"without the inhibitor": {"r²SCAN+rVV10": [0.0, 0.0, 0.0], "rev-vdW-DF2": [0.0, 0.0, 0.2], "optB88-vdW": [0.0, 0.0, 0.0], "spread": [0.0, 0.0, 0.2]}}, "at_250_C": {"without the inhibitor": "By r²SCAN+rVV10, on W(110) the precursor binds by 4.0 eV and stays, and is assumed to be taken up at every collision, which is an upper limit, as any barrier on its way in is left out. On HfO₂ the precursor is taken up by reacting (O–H* + Hf(NMe₂)₄ → O–Hf(NMe₂)₃* + HNMe₂), at about 10^4 s⁻¹. Its calculated uptake is within tenfold on the two by all 3 methods. It's over 1 s⁻¹ on both by all 3 methods."}}, "run_times": {"about": "Measured hours of all the calculations that this pair draws on, most of which other records share. A card is a GPU.", "programs": ["dft", "dft", "PET-MAD-S 1.6.0", "simple-dftd3 1.7"], "r²SCAN+rVV10": {"core_hours": 1207.13}, "rev-vdW-DF2": {"core_hours": 179.16}, "optB88-vdW": {"core_hours": 155.46}, "HSE06-D3(BJ)": {"core_hours": 26.9, "card_hours": 0.12}, "ωB97M-V": {"core_hours": 89.24, "card_hours": 0.27}, "searches, and other runs": {"core_hours": 371.31, "card_hours": 0.28}}}